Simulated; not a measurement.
{"formula": "PbTe", "space_group": "Fm-3m", "property": "pair of antisites", "of": {"defect": "Pb and Te on each other's sites", "charge": 0}, "method": {"name": "r²SCAN+rVV10 supercell, relaxed in a fixed cell", "program": "dft", "known_error": "It wasn't checked against measurement; in seven tests a larger cell changed it by up to 0.34 eV, and may change it by more where the two atoms aren't neighbours or leave their sites."}, "notes": ["Two nearby atoms of unlike elements, from among Pb and Te, were exchanged in a supercell of 64 atoms that repeats every 13.0 Å, and all atoms were relaxed in the fixed cell.", "Only the neutral defect was calculated, though in a crystal with a gap a charged one may cost less.", "The values leave out spin–orbit coupling.", "The remaining notes are on the crystal's structure and ground state.", "The ground state's two gaps alone don't show whether spin–orbit coupling has inverted the bands.", "Without spin–orbit coupling, the gap in r²SCAN+rVV10 of a compound of Pb, Bi or Po can be far wider than the real one, as it is in PbTe and Bi₂Te₃.", "With spin–orbit coupling a gap in r²SCAN+rVV10 is usually too narrow, unless the bands are inverted, so it needn't be nearer the real one than the gap without."], "values": {"energy_to_exchange_two_nearby_atoms_eV": 2.87}, "structure": {"cell": {"a": 6.49}, "sites": [["Pb", "4a", 0, 0, 0], ["Te", "4b", 0.5, 0.5, 0.5]], "relaxed_in": "r²SCAN+rVV10", "starting_structure": "a calculated one from the Materials Project"}, "ground_state": {"method": "r²SCAN+rVV10", "program": "dft", "energy_above_hull_meV_per_atom": 0, "magnetic_order": "none"}, "notes_on_the_results": {"notes": ["The pair is Pb–Te (3.25 Å), whose exchange takes 2.87 eV.", "The mean distance to the atoms that were nearest to each site goes from 3.25 to 3.30 Å with Te on Pb's site (5 Te and 1 Pb, which end at 2.83 to 3.69 Å) and from 3.25 to 3.23 Å with Pb on Te's site (1 Te and 5 Pb, which end at 2.83 to 3.46 Å). The only distance that shortens by 0.4 Å or more, to under 3.6 Å, is Pb–Te, from 3.25 to 2.83 Å.", "The crystal's gap in r²SCAN+rVV10 is 1.02 eV, and the swap leaves no level deep in it, and no free electrons or holes. Its empty levels lie down to about 0.2 eV under the conduction band.", "The final run's finer k-points raised the swap's energy by 0.28 eV, which is included. A learned potential (PET-OMat) gave DFT its first guess, and found no other low minimum by pushing the atoms around this pair, leaving aside any in which it goes back.", "The remaining notes are on the crystal's structure and ground state.", "The crystal's relaxation began in space group Pnma with 8 atoms in the primitive cell, and ended within 0.03 Å of the higher symmetry of space group Fm-3m."]}, "run_times": {"this_property": ["The learned potential PET-OMat, relaxations of a supercell with an antisite pair (64 atoms, 1 defect position): 39 s on 16 vCPUs (AMD EPYC).", "r²SCAN+rVV10 relaxation in a fixed cell, 2 runs (64 atoms, 4 k-points): 34 s (4 steps) and 67 s (7 steps) on 16 vCPUs (AMD EPYC).", "r²SCAN+rVV10 single point, 4 runs (64 atoms): from 54 s (4 k-points, spin-polarised) to 1.7 min (3×3×3 k-mesh) on 16 vCPUs (AMD EPYC), summing to 5.2 min.", "r²SCAN+rVV10 single point, 2 runs (2 atoms): 4 s (128 k-points) and 5 s (864 k-points) on 4 vCPUs (AMD EPYC).", "Together these used 2.0 vCPU-hours.", "Its runs, timed or not, include those on the perfect crystal."]}}